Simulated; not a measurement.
{"title": "HCl breaking the last Ge–Si back bond of (*Si)GeH₃, on Si(111), with one H on each top Si atom", "sort": "cleavage of the last back bond", "process": "chemical etching, by neutral molecules or atoms in a vacuum, with no ions, light or solvent", "equation": "(*Si)GeH₃ + HCl(g) → *SiH + GeH₃Cl(g)", "notation": "A star marks an atom that is bound to the rest of the solid, a dot a dangling bond, and (g) one molecule or atom in the gas.", "surface": "Si(111), with one H on each top Si atom. In place of one H, a further Ge atom with H, H and H was bound to the surface.", "molecules": ["HCl, hydrogen chloride"], "series": [{"series": "A molecule breaks one of a surface atom's bonds (the proton's relay: none; the surface: Si(111), with one H on each top Si atom; the site: 1; the bond: to *Si (a back bond); the atom's end groups: H₃; the atom's bonds to the solid: 1; the added atom: Ge)", "what_changes": "the etchant", "here": "HCl"}, {"series": "A molecule breaks one of a surface atom's bonds (the etchant: HCl; the proton's relay: none; the surface: Si(111), with one H on each top Si atom; the site: 1; the bond: to *Si (a back bond); the atom's bonds to the solid: 1; the added atom: Ge)", "what_changes": "the atom's end groups", "here": "H₃"}], "method": {"slab": "The slab was cut from the bulk crystal, with 3 bilayers and an H-capped back. The lowest bilayer and its H are held. For this record DFT relaxed all but the 27 held atoms of the slab's 75 (GeSi₅₄H₂₀), in a periodic cell of 11.53 by 11.53 Å at 120° (1.15 nm²) that is 27.5 Å high.", "dft": "Plane-wave PAW DFT, with a cutoff of 510 eV (around which the plane waves fade out), a 2×2 mesh of k-points shifted from Γ by 0.5 and 0.5 of a step, Gaussian smearing of 0.01 eV and a dipole correction. Each gas is one molecule in a box, at the same cutoff. Structures were converged on r²SCAN+rVV10's own forces, to 0.03 eV/Å unless a doubt says otherwise, by our optimiser, in which a learned potential only chooses the next point. Each energy is then a single point with a search for lower electronic states, magnetic ones included. The values in HSE06-D3(BJ), rev-vdW-DF2, RPBE and ωB97M-V are such single points on r²SCAN+rVV10's structures, and not those methods' own minima or saddles. RPBE has no dispersion term, so can put a state that dispersion binds, as it does a large adsorbed molecule, far too high.", "search": "Paths were searched with the potential PET-MAD (PET-MAD-S 1.6, learned from r²SCAN without spin), with D3(BJ) added. From 1 choice of reacting atoms it relaxed 112 poses with the bonds half made, tried to climb from 16 of them to saddles, and drove the bonds from 10 other starts, and found 13 paths, repeats included. 2 of the lowest paths were then tried in DFT. The record gives one that runs downhill from the gas if there is one, and otherwise the lowest, preferring those without side reactions. Each saddle has a negative curvature in DFT, and was followed down on both sides. A lower path, or another reaction altogether, may exist. Any barrier between the gas and the path's start wasn't searched for in DFT. Beside those counts, a second search from 40 new starts, with another learned potential, offered DFT one further path. The lowest product was also sought by a second search, from new starts.", "clusters": "A value “on a cluster” is the slab's in ωB97M-V, plus the named method's less ωB97M-V's on H13ClGeSi4, which is cut from each structure around the reacting atoms, with H on its 9 cut bonds. A gas is its own cluster. Those runs are the DFT code's, all-electron and scalar-relativistic, with the functionals in x2c-TZVPPall with added diffuse functions, and with no counterpoise correction. CCSD(T) is on restricted Hartree–Fock orbitals, with a frozen core and frozen natural orbitals, in x2c-TZVPPall, and MP2 adds the step to x2c-QZVPPall with diffuse functions, without extrapolating. Whatever the cluster leaves out, such as most of a molecule's binding by dispersion, stays the hybrid's. As a test of the cut, the change from r²SCAN+rVV10 to ωB97M-V in the barrier differs by 0.02 eV between cluster and slab, or 1% of that value.", "zero_point_terms": "They are harmonic, from the vibrations of 10 atoms at and around the reacting bonds, with all the others held.", "warnings": "The optimiser's points go through the program's interface for dynamics, which can warn of a trajectory's energy whenever the search jumps to an unrelated structure. A real change of electronic state at a given structure shows against its single point, and is then listed as a doubt."}, "known_errors": ["Where 17 saddles from the same search were set against experiments, mostly for small molecules on silicon and metals, r²SCAN+rVV10's energy from the gas was off by 0.38 eV on average (70% of their mean size), and too low in 16. Against seven measured activation energies of eliminations from silanes, halodisilanes and germanes in the gas, r²SCAN+rVV10 with zero-point terms was off by 0.18 eV on average (8%), and missed our mark on the changes between like reactions (0.28 eV off, or about 100% of their mean size). On those molecules ωB97M-V (7%) and CCSD(T) (5%) met our marks. The highest step of one atom's removal didn't predict the measured activation energies of eight whole etches of Si and SiO₂, and missed our mark. Three of those, all by halogens or their atoms, had a stage for which no path to a stable product was found, and the other five were off by 0.8 eV on average (about 80%).", "In a random 44 steps with a whole barrier, a harder search from another seed moved that by a mean 0.04 eV (3%), and lowered no highest saddle by over 0.05 eV, but in two it found only a barrier 0.3 or 0.5 eV (5 or 48%) higher. Of eight with a partial or stray path, it lowered one by 1.05 eV (75% of those barriers' mean). Of 11 with no barrier, it gave a saddle in one. ", "Energies are electronic ones, extrapolated to no smearing, with no zero-point, thermal or entropy terms and no spin–orbit coupling. They hold for this slab and coverage, and the slab's size wasn't varied for this case."], "reacting_bonds": {"mechanism_searched": "The reacting Ge atom gains Cl, and the Si atom from which it parts gains H.", "site_and_mechanism": "directly", "bonds_to_form": ["Ge72–Cl76", "Si46–H77"], "bonds_to_break": ["Cl76–H77", "Ge72–Si46"]}, "outcome": "One saddle was found on the path.", "values": [{"quantity": "barrier", "definition": "The energy of the saddle less that of the path's start.", "eV": {"r²SCAN+rVV10": 1.6, "CCSD(T) on a cluster": 1.87, "HSE06-D3(BJ)": 1.67, "rev-vdW-DF2": 1.54, "RPBE": 1.82, "ωB97M-V": 1.76}, "agreement": "The slab's 4 methods with dispersion span 0.22 eV, or 14% of r²SCAN+rVV10's value.", "zero_point_term_to_add_eV": {"r²SCAN+rVV10": -0.03}}, {"quantity": "saddle's energy from the gas", "definition": "The energy of the saddle less that of the reactants apart. It's negative where the saddle lies below the gas's level.", "eV": {"r²SCAN+rVV10": 1.46, "CCSD(T) on a cluster": 1.71, "HSE06-D3(BJ)": 1.49, "rev-vdW-DF2": 1.4, "RPBE": 1.88, "ωB97M-V": 1.61}, "agreement": "The slab's 4 methods with dispersion agree on the sign, and span 0.21 eV, or 14% of r²SCAN+rVV10's value. RPBE, without dispersion, has the same sign as r²SCAN+rVV10.", "zero_point_term_to_add_eV": {"r²SCAN+rVV10": 0.0}}, {"quantity": "reverse barrier", "definition": "The energy of the saddle less that of the path's end.", "eV": {"r²SCAN+rVV10": 1.81, "CCSD(T) on a cluster": 2.02, "HSE06-D3(BJ)": 1.76, "rev-vdW-DF2": 1.72, "RPBE": 2.23, "ωB97M-V": 1.99}, "agreement": "The slab's 4 methods with dispersion span 0.27 eV, or 15% of r²SCAN+rVV10's value.", "zero_point_term_to_add_eV": {"r²SCAN+rVV10": -0.06}}, {"quantity": "largest rise", "definition": "Each method's own largest rise from one state to a later one, between the reactants and the products, among the states that it calculated. In r²SCAN+rVV10 it's from the path's start to the saddle.", "eV": {"r²SCAN+rVV10": 1.6, "CCSD(T) on a cluster": 1.87, "HSE06-D3(BJ)": 1.67, "rev-vdW-DF2": 1.54, "RPBE": 1.88, "ωB97M-V": 1.76}, "agreement": "The slab's 4 methods with dispersion span 0.22 eV, or 14% of r²SCAN+rVV10's value.", "zero_point_term_to_add_eV": {"r²SCAN+rVV10": -0.03}}, {"quantity": "adsorption energy", "definition": "The energy of the path's start less that of the reactants apart. It's negative where the gas binds, before it reacts. Only places near the reacting sites were searched.", "eV": {"r²SCAN+rVV10": -0.14, "CCSD(T) on a cluster": -0.15, "HSE06-D3(BJ)": -0.18, "rev-vdW-DF2": -0.14, "RPBE": 0.06, "ωB97M-V": -0.15}, "agreement": "The slab's 4 methods with dispersion agree on the sign, and span 0.04 eV, or 29% of r²SCAN+rVV10's value. RPBE, without dispersion, has the opposite sign to r²SCAN+rVV10.", "zero_point_term_to_add_eV": {"r²SCAN+rVV10": 0.02}}, {"quantity": "reaction energy", "definition": "The energy of the products apart less that of the reactants apart. It's negative where the step releases energy. The surface after was relaxed from this path's end, and may not be in its lowest form.", "eV": {"r²SCAN+rVV10": -0.21, "CCSD(T) on a cluster": -0.14, "HSE06-D3(BJ)": -0.04, "rev-vdW-DF2": -0.17, "RPBE": -0.4, "ωB97M-V": -0.2}, "agreement": "The slab's 4 methods with dispersion agree on the sign, and span 0.17 eV, or 81% of r²SCAN+rVV10's value. RPBE, without dispersion, has the same sign as r²SCAN+rVV10.", "zero_point_term_to_add_eV": {"r²SCAN+rVV10": 0.05}}, {"quantity": "reaction energy before anything leaves", "definition": "The energy of the path's end less that of the reactants apart.", "eV": {"r²SCAN+rVV10": -0.34, "CCSD(T) on a cluster": -0.31, "HSE06-D3(BJ)": -0.27, "rev-vdW-DF2": -0.32, "RPBE": -0.35, "ωB97M-V": -0.37}, "agreement": "The slab's 4 methods with dispersion agree on the sign, and span 0.10 eV, or 29% of r²SCAN+rVV10's value. RPBE, without dispersion, has the same sign as r²SCAN+rVV10.", "zero_point_term_to_add_eV": {"r²SCAN+rVV10": 0.06}}, {"quantity": "desorption energy of what leaves", "definition": "The energy of the products apart less that of the path's end. It includes the surface's relaxation afterwards, and no barrier to it was searched for.", "eV": {"r²SCAN+rVV10": 0.13, "CCSD(T) on a cluster": 0.17, "HSE06-D3(BJ)": 0.23, "rev-vdW-DF2": 0.16, "RPBE": -0.05, "ωB97M-V": 0.17}, "agreement": "The slab's 4 methods with dispersion agree on the sign, and span 0.10 eV, or 77% of r²SCAN+rVV10's value. RPBE, without dispersion, has the opposite sign to r²SCAN+rVV10.", "zero_point_term_to_add_eV": {"r²SCAN+rVV10": -0.01}}], "rate_constants": {"about": "log₁₀ of rates in s⁻¹ over one saddle at one site, by harmonic transition-state theory. Each takes its method's energies, and r²SCAN+rVV10's quantum vibrations of the atoms that the zero-point terms cover, with those under 50 cm⁻¹ raised to that. The spread is that of the methods with dispersion. It isn't the whole error, since tunnelling, other paths, anharmonic motion and the other atoms' entropy are left out. None is given where a barrier is too low for the theory, or from a molecule that the method binds by under 3kT. They haven't been checked against measurements, and aren't rates of growth or etching.", "tables": [{"of": "From the gas over the saddle. It's for a free site and an ideal gas at 1 Torr, and holds while adsorbed molecules mostly desorb again. None is given where they would mostly fill the site.", "rates": [{"celsius": 25, "log10_per_second": {"r²SCAN+rVV10": -22.2, "CCSD(T) on a cluster": -26.4, "HSE06-D3(BJ)": -22.7, "rev-vdW-DF2": -21.1, "RPBE": -29.3, "ωB97M-V": -24.7}, "spread_in_decades": 5.3}, {"celsius": 250, "log10_per_second": {"r²SCAN+rVV10": -11.6, "CCSD(T) on a cluster": -14.0, "HSE06-D3(BJ)": -11.9, "rev-vdW-DF2": -11.0, "RPBE": -15.7, "ωB97M-V": -13.1}, "spread_in_decades": 3.0}, {"celsius": 600, "log10_per_second": {"r²SCAN+rVV10": -5.9, "CCSD(T) on a cluster": -7.3, "HSE06-D3(BJ)": -6.1, "rev-vdW-DF2": -5.5, "RPBE": -8.3, "ωB97M-V": -6.7}, "spread_in_decades": 1.8}]}, {"of": "From the path's start over the saddle. The molecule can desorb instead, so this doesn't rank gases by how readily they react.", "rates": [{"celsius": 25, "log10_per_second": {"r²SCAN+rVV10": -15.2, "CCSD(T) on a cluster": -19.7, "HSE06-D3(BJ)": -16.4, "rev-vdW-DF2": -14.1, "RPBE": null, "ωB97M-V": -17.9}, "spread_in_decades": 5.6}, {"celsius": 250, "log10_per_second": {"r²SCAN+rVV10": null, "CCSD(T) on a cluster": null, "HSE06-D3(BJ)": -4.6, "rev-vdW-DF2": null, "RPBE": null, "ωB97M-V": null}}]}, {"of": "Backwards from the path's end over the saddle. The molecule can desorb instead, so this doesn't rank gases by how readily they react.", "rates": [{"celsius": 25, "log10_per_second": {"r²SCAN+rVV10": -17.5, "CCSD(T) on a cluster": -21.1, "HSE06-D3(BJ)": -16.7, "rev-vdW-DF2": -16.1, "RPBE": null, "ωB97M-V": -20.5}, "spread_in_decades": 5.0}, {"celsius": 250, "log10_per_second": {"r²SCAN+rVV10": null, "CCSD(T) on a cluster": -6.9, "HSE06-D3(BJ)": -4.4, "rev-vdW-DF2": -4.0, "RPBE": null, "ωB97M-V": -6.5}}]}]}, "notes": ["A separate search over sites and conformers found no product of this equation alone that lies more than 0.05 eV below this path's."], "states": {"about": "All of these are r²SCAN+rVV10's, unless a key names another method. An atom's number is its place in the cell, and a bonded neighbour is any atom within about 1.3 times the sum of the covalent radii, which at a saddle can be a mere contact. Energies count from the surface before the step, with any arriving gas far away. An imaginary wavenumber is from DFT's curvature along a direction that the optimiser's model gave, so its size is a lower limit. Stiff vibrations are the harmonic ones above 1300 cm⁻¹, of the atoms around the reacting bonds alone. Bader's charges are left out where their basins were doubtful, and on a slab with covalent bonds between like atoms, where their signs can mislead. Löwdin's are on another scale, and are too positive by the electrons that their orbitals miss, as their mean shows. A slab's gap and edges are those of the whole thin slab at its k-points, surface states and underside included, so they aren't the material's own. Those points omit Γ, so they can overstate even the slab's gap, and serve only to compare states. Where a molecule has no bound empty level, its LUMO is a state of its box. The dipole is the whole cell's, and is positive where its positive end is on top.", "in_order": [{"state": "the surface before the step", "is": "a minimum", "lengths_Å": {"Ge72–Si46": 2.38}, "stiff_vibrations_per_cm": [2122, 2135, 2136], "bonded_neighbours_Å": {"Si46": "Si37 2.35, Si45 2.35, Si43 2.35, Ge72 2.38", "Ge72": "H74 1.53, H75 1.53, H73 1.53, Si46 2.38"}, "loewdin_charges_e": {"Si46": 0.05, "Ge72": 0.24, "mean of all atoms": 0.04}, "gap_eV": {"r²SCAN+rVV10": 1.42, "HSE06-D3(BJ)": 1.85}, "band_edges_from_the_vacuum_eV": {"r²SCAN+rVV10": {"highest_filled": -5.04, "lowest_empty": -3.62}, "HSE06-D3(BJ)": {"highest_filled": -5.28, "lowest_empty": -3.43}}, "dipole_e_Å": 0.0}, {"state": "the arriving gas", "is": "a molecule of HCl", "lengths_Å": {"Cl76–H77": 1.28}, "stiff_vibrations_per_cm": [2972], "bonded_neighbours_Å": {"Cl76": "H77 1.28", "H77": "Cl76 1.28"}, "loewdin_charges_e": {"Cl76": -0.19, "H77": 0.28, "mean of all atoms": 0.05}, "homo_lumo_gap_eV": {"r²SCAN+rVV10": 7.77, "HSE06-D3(BJ)": 8.29}}, {"state": "the path's start", "is": "a minimum", "energy_eV": -0.14, "lengths_Å": {"Ge72–Cl76": 4.25, "Si46–H77": 4.58, "Cl76–H77": 1.28, "Ge72–Si46": 2.38}, "stiff_vibrations_per_cm": [2082, 2126, 2140, 2888], "bonded_neighbours_Å": {"Si46": "Si37 2.35, Si45 2.35, Si43 2.35, Ge72 2.38", "Ge72": "H73 1.52, H74 1.53, H75 1.54, Si46 2.38", "Cl76": "H77 1.28", "H77": "Cl76 1.28"}, "loewdin_charges_e": {"Si46": 0.05, "Ge72": 0.23, "Cl76": -0.19, "H77": 0.26, "mean of all atoms": 0.04}, "gap_eV": {"r²SCAN+rVV10": 1.42, "HSE06-D3(BJ)": 1.85}, "dipole_e_Å": -0.09}, {"state": "the saddle", "is": "a saddle", "energy_eV": 1.46, "lengths_Å": {"Ge72–Cl76": 2.84, "Si46–H77": 1.7, "Cl76–H77": 1.98, "Ge72–Si46": 2.76}, "angles_deg": {"H77–Cl76–Ge72": 37, "Si46–Ge72–Cl76": 79, "Cl76–H77–Si46": 152, "Ge72–Si46–H77": 36}, "imaginary_wavenumber_per_cm": 416, "stiff_vibrations_per_cm": [1427, 2068, 2194, 2232], "bonded_neighbours_Å": {"Si46": "H77 1.70, Si45 2.35, Si43 2.35, Si37 2.35, Ge72 2.76", "Ge72": "H74 1.51, H75 1.51, H73 1.54, H77 1.72, Si46 2.76", "Cl76": "none", "H77": "Si46 1.70, Ge72 1.72"}, "loewdin_charges_e": {"Si46": 0.18, "Ge72": 0.57, "Cl76": -0.58, "H77": 0.06, "mean of all atoms": 0.04}, "gap_eV": {"r²SCAN+rVV10": 1.42, "HSE06-D3(BJ)": 1.85}, "dipole_e_Å": -0.35}, {"state": "the path's end", "is": "a minimum", "energy_eV": -0.34, "lengths_Å": {"Ge72–Cl76": 2.16, "Si46–H77": 1.49, "Cl76–H77": 2.94, "Ge72–Si46": 4.71}, "stiff_vibrations_per_cm": [2162, 2180, 2182, 2186], "bonded_neighbours_Å": {"Si46": "H77 1.49, Si37 2.34, Si45 2.34, Si43 2.34", "Ge72": "H74 1.52, H75 1.52, H73 1.52, Cl76 2.16", "Cl76": "Ge72 2.16", "H77": "Si46 1.49"}, "loewdin_charges_e": {"Si46": 0.15, "Ge72": 0.64, "Cl76": -0.28, "H77": -0.06, "mean of all atoms": 0.04}, "gap_eV": {"r²SCAN+rVV10": 1.42, "HSE06-D3(BJ)": 1.85}, "dipole_e_Å": 0.12}, {"state": "the surface after the step", "is": "a minimum", "lengths_Å": {"Si46–H77": 1.5}, "stiff_vibrations_per_cm": [2145], "bonded_neighbours_Å": {"Si46": "H77 1.50, Si37 2.35, Si45 2.35, Si43 2.35", "H77": "Si46 1.50"}, "loewdin_charges_e": {"Si46": 0.15, "H77": -0.05, "mean of all atoms": 0.04}, "gap_eV": {"r²SCAN+rVV10": 1.42, "HSE06-D3(BJ)": 1.85}, "band_edges_from_the_vacuum_eV": {"r²SCAN+rVV10": {"highest_filled": -5.04, "lowest_empty": -3.62}, "HSE06-D3(BJ)": {"highest_filled": -5.27, "lowest_empty": -3.42}}, "dipole_e_Å": 0.0}, {"state": "the leaving gas", "is": "a molecule of GeH₃Cl", "lengths_Å": {"Ge72–Cl76": 2.16}, "stiff_vibrations_per_cm": [2167, 2184, 2185], "bonded_neighbours_Å": {"Ge72": "H73 1.52, H75 1.52, H74 1.52, Cl76 2.16", "Cl76": "Ge72 2.16"}, "loewdin_charges_e": {"Ge72": 0.65, "Cl76": -0.29, "mean of all atoms": 0.05}, "homo_lumo_gap_eV": {"r²SCAN+rVV10": 6.64, "HSE06-D3(BJ)": 7.31}}]}, "structures": {"about": "Positions in Å of the reacting groups and the atoms that hold them, with the vacuum along +z. The minima and saddles are r²SCAN+rVV10's. The slab is periodic in its plane, so two bonded atoms may be printed a cell apart.", "the path's start": "Si37 5.77 5.55 13.77; Si43 1.92 5.55 13.77; Si45 3.84 2.22 13.77; Si46 3.85 4.44 14.53; Ge72 3.91 4.45 16.90; H73 2.63 3.90 17.53; H74 5.10 3.63 17.41; H75 4.10 5.88 17.41; Cl76 7.34 6.52 18.35; H77 6.12 6.22 18.08", "the saddle": "Si37 5.80 5.57 13.83; Si43 1.89 5.56 13.78; Si45 3.84 2.18 13.78; Si46 3.84 4.43 14.44; Ge72 3.11 4.01 17.06; H73 1.96 3.35 16.29; H74 3.89 2.95 17.80; H75 2.57 5.22 17.79; Cl76 5.55 5.42 17.41; H77 4.31 4.70 16.04", "the path's end": "Si37 5.77 5.55 13.77; Si43 1.92 5.55 13.76; Si45 3.84 2.22 13.76; Si46 3.84 4.44 14.51; Ge72 3.26 3.95 19.16; H73 2.58 3.55 17.86; H74 3.68 2.74 19.98; H75 2.42 4.92 19.97; Cl76 5.07 4.99 18.62; H77 3.85 4.44 16.00"}, "run_times": ["relaxations with the learned potential PET-MAD and D3(BJ) (75 atoms): 32 s on 8 vCPUs (Intel Xeon).", "r²SCAN+rVV10 relaxation, with the learned potential PET-MAD choosing the steps, 9 runs (72 to 77 atoms): 23 to 74 s each on 16 vCPUs (AMD EPYC, Intel Xeon, Intel Xeon 6975P-C).", "r²SCAN+rVV10 single point, with a search for lower electronic states, 12 runs (72 to 77 atoms): 44 to 106 s each on 16 vCPUs (AMD EPYC, Intel Xeon).", "search for the step's paths with the learned potential PET-MAD and D3(BJ) (77 atoms): 845 s on 16 vCPUs (AMD EPYC).", "starts for a second search with the learned potential PET-MAD and D3(BJ) (77 atoms): 148 s on 8 vCPUs (Intel Xeon).", "searches for saddles and their ends with a learned potential, and not DFT (77 atoms): 89 s on one shared H100.", "single points on a second search's paths with the learned potential PET-MAD and D3(BJ) (77 atoms): 32 s on 4 vCPUs (Intel Xeon).", "r²SCAN+rVV10 relaxation of a molecule in the DFT code, with the learned potential PET-MAD choosing the steps, 3 runs (2 to 5 atoms): 11 to 30 s each on 8 vCPUs (AMD EPYC, Intel Xeon).", "r²SCAN+rVV10 single point of a molecule in the DFT code, with a search for lower electronic states, 3 runs (2 to 5 atoms): 14 to 18 s each on 8 vCPUs (AMD EPYC).", "r²SCAN+rVV10 search for saddles and their ends in the DFT code, with the learned potential PET-MAD choosing the steps (77 atoms): 313 s on 16 vCPUs (AMD EPYC).", "search for the lowest product with the learned potential PET-MAD and D3(BJ) (77 atoms): 58 s on 16 vCPUs (AMD EPYC).", "first guesses at the step's saddles with the learned potential PET-MAD and D3(BJ) (77 atoms): 258 s on 16 vCPUs (AMD EPYC).", "relaxations with a learned potential, and not DFT (72 atoms): 20 s on one shared H100.", "checks of the proposed structures with the learned potential PET-MAD and D3(BJ) (77 atoms): 17 s on 8 vCPUs (Intel Xeon).", "rev-vdW-DF2 single point of a molecule in the DFT code, with a search for lower electronic states, 2 runs (2 to 5 atoms): 8 to 13 s each on 8 vCPUs (AMD EPYC).", "RPBE single point of a molecule in the DFT code, with a search for lower electronic states, 2 runs (2 to 5 atoms): 5 to 7 s each on 8 vCPUs (AMD EPYC).", "HSE06-D3(BJ) single point of a molecule in the DFT code, with a search for lower electronic states, 2 runs (2 to 5 atoms): 11 to 13 s each on 8 vCPUs (AMD EPYC).", "ωB97M-V single point of a molecule in the DFT code, with a search for lower electronic states, 2 runs (2 to 5 atoms): 29 to 38 s each on 8 vCPUs (AMD EPYC).", "rev-vdW-DF2 single point, with a search for lower electronic states (75 atoms): 93 s on 16 vCPUs (Intel Xeon).", "RPBE single point, with a search for lower electronic states (75 atoms): 37 s on 16 vCPUs (AMD EPYC).", "HSE06-D3(BJ) single point, with a search for lower electronic states (75 atoms): 12 s on one H200.", "ωB97M-V single point, with a search for lower electronic states (75 atoms): 31 s on one H200.", "rev-vdW-DF2 single points on 4 structures in the DFT code, with a search for lower electronic states (77 atoms): 131 s on 16 vCPUs (AMD EPYC).", "RPBE single points on 4 structures in the DFT code, with a search for lower electronic states (77 atoms): 151 s on 16 vCPUs (Intel Xeon).", "HSE06-D3(BJ) single points on 4 structures in the DFT code, with a search for lower electronic states (77 atoms): 46 s on one H200.", "ωB97M-V single points on 4 structures in the DFT code, with a search for lower electronic states (77 atoms): 115 s on one H200.", "r²SCAN+rVV10 force constants by finite differences in the DFT code, 5 runs (72 to 77 atoms): 234 to 607 s each on 16 vCPUs (AMD EPYC, Intel Xeon).", "r²SCAN+rVV10 force constants by finite differences in the DFT code, 2 runs (2 to 5 atoms): 21 to 62 s each on 8 vCPUs (AMD EPYC).", "single points of a molecule or a capped cluster in HSE06-D3(BJ), ωB97M-V, r²SCAN+rVV10, in a triple-zeta basis, in the DFT code, 7 runs (2 to 19 atoms): 4 to 15 s each on 8 vCPUs (AMD EPYC).", "CCSD(T) of a molecule or a capped cluster in a triple-zeta basis, with MP2 in a quadruple-zeta one, in the DFT code, 4 runs (17 to 19 atoms): 48 to 63 s each on 16 vCPUs (AMD EPYC).", "CCSD(T) of a molecule or a capped cluster in a triple-zeta basis, with MP2 in a quadruple-zeta one, in the DFT code, 3 runs (2 to 14 atoms): 4 to 45 s each on 8 vCPUs (AMD EPYC)."]}